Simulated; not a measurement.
{"fragment": "NiCl2", "formula": "NiCl2", "covered_by": "Si*, 18 in the cell, or 15.6 a nm²", "face": "NiSi₂(111)", "about": "Part of a network of reactions for the thermal atomic layer deposition of NiSi2 on itself. The slab was cut from the crystal at rev-vdW-DF2's lattice (a = 5.437 Å), and is 10.9 Å thick, with its lowest 50% of atoms held and Si outermost. In rev-vdW-DF2 it had the lowest surface energy of 18 endings of 9 low-index faces that aren't polar, each in its smallest cell, at chemical potentials midway between those of the film's equilibria with its two neighbouring solids. In rev-vdW-DF2's tests of this slab with Cl, CO and an adatom, a finer k-mesh than the energies' moved an energy of adsorption by up to 0.02 eV (2.5%), a wider cell (where the site was the same) by 0.009 eV (1.1%), and more held layers by 0.01 eV (1.2%), where the percentages are of those energies' mean size.", "method": "Plane-wave PAW DFT in our DFT code. rev-vdW-DF2 made the structures and vibrations, from starts that learned potentials proposed, and r²SCAN+rVV10, optB88-vdW and RPBE are single points on those structures. optB88-vdW is close kin to rev-vdW-DF2, so their agreement shows little. RPBE has no dispersion, so it binds large fragments too weakly, to the slab and to each other. A star marks what is adsorbed. Energies are electronic, with no zero-point energy unless they say so. PET-MAD ran with D3 dispersion. The slab is Ni36Si72, with its lowest 54 atoms held, in a cell of 1.15 nm² by 30 Å, with a dipole correction. Its k-mesh is 2×2 shifted for structures and 3×3 shifted for energies, which are extrapolated from a Gaussian smearing of 0.2 eV. Each energy had a search for lower electronic states. rev-vdW-DF2's also tested for a magnet, and the other methods have spin only where it found one. In a bond or a structure the slab's atoms are marked (s) and the layer's (l), and z is from the slab's highest atom under the layer alone. Atoms count as bonded within 1.22 times the sum of their covalent radii plus 0.1 Å, and hollows of different stacking aren't told apart. Wavenumbers are with the slab held still, so by the reduced mass the stretch of a bond to one of its atoms is too low, by up to about half where that atom is much the lighter. The layer is held still too, so the stretch of a heavy atom's bond to one of its light atoms can be several times too low. The layer serves as the surface. Its atoms stay near their places in the lowest arrangement found in which all touch the slab, and none of the slab's moves by over about 1.8 Å. Each energy is taken against that layer alone. Whatever the equation names is added to the whole layer. Whether such a layer would form, or last at a process's temperature, isn't tested here.", "the_layer_alone_in_rev-vdW-DF2": {"copies_by_their_bonds": {"Si to 1 Ni and 3 Si": 9, "Si to 1 Si": 9}, "contacts_of_bonding_length_between_copies": {"Si–Si": 27}}, "known_errors": ["Against 9 binding energies of H, O and small molecules on Ru, Rh and Ir, derived from measurements, the mean absolute error was 0.33 eV (29% of the mean size) in rev-vdW-DF2, 0.49 (43%) in r²SCAN+rVV10, 0.33 (29%) in optB88-vdW and 0.29 (25%) in RPBE. In rev-vdW-DF2, all of them were too strong. RPBE's error is mostly that of NH₃ and two alkanes, which it binds too weakly or not at all. In rev-vdW-DF2, 7 differences between them of over 0.2 eV (0.61 on average) were 25% off, and 100% had the right sign. So rev-vdW-DF2 missed our pass mark (0.2 eV and 25%, with differences under 50% off and 85% right in sign). Trends between faces are barely tested. No measured case had a halogen, a precursor or a large ligand, or was on Mo or a compound.", "In all 26 whole reactions that were checked against tabulated enthalpies (of metal halides, carbonyls and RuO₄), all four methods put the way from the gaseous precursor to the film too far uphill, by a mean 1.6 to 1.9 eV a molecule (47% to 57% of the mean size). Their spread doesn't show this error, and how it's shared among the steps is unknown.", "That check is of clean faces. Among spectators only two values were checked, water's binding among O on Ru and CO's barrier to burning among O on Rh (with 0.44 of a layer, against the measured 0.5), and the mean absolute error was 0.18 eV (20% of the mean size) in rev-vdW-DF2, 0.33 (37%) in r²SCAN+rVV10, 0.18 (21%) in optB88-vdW and 0.27 (30%) in RPBE. These are too few for a pass.", "A lower arrangement may exist. A fragment that is no step's reactant has seldom had such a start.", "Of 161 random states and tops on covered faces, a search twice as long from another seed found one lower by over 0.1 eV for 29 (18%), by 1.12 eV at most, and only a higher one for 25. It found one for 1 of the 2 that had none.", "In 14 random cases with no spin in the narrower cells, VASP's r²SCAN+rVV10 gave the saddles' heights over their two ends within 0.008 eV of this program's on average (1.0% of their mean size), and 0.04 eV at worst."], "search": "The learned potential PET-MAD relaxed 112 starts, and then 64 changes to the lowest. The starts brought the free molecule down onto the layer, and as that could bond its centre to the surface, 48 more were docked. Another learned potential relaxed the lowest again, with more starts. DFT relaxed 5 of the proposed structures.", "reaction": "NiCl2(g) → NiCl2*", "its_energy_eV": {"covered": {"rev-vdW-DF2": -3.17, "r²SCAN+rVV10": -2.91, "optB88-vdW": -3.08, "RPBE": -2.14, "range": "1.03 eV, 36% of their mean size (0.26 eV without RPBE)", "signs": "agree"}, "clean": {"rev-vdW-DF2": -3.18, "r²SCAN+rVV10": -2.77, "optB88-vdW": -3.18, "RPBE": -2.14}}, "rise_from_the_clean_face_eV": {"rev-vdW-DF2": 0.01, "r²SCAN+rVV10": -0.14, "optB88-vdW": 0.1, "RPBE": 0.0, "range": "0.24 eV, of values near zero (0.24 eV without RPBE)", "signs": "differ"}, "in_rev-vdW-DF2": {"bonded": "Ni to 4 Si; Cl to 1 Si (×2)", "bonded_on_the_clean_face": "Ni to 1 Ni and 2 Si; Cl to 1 Si (×2)", "bonds_to_the_slab_Å": {"Ni1–Si(l)": [2.13, 2.3, 2.36, 2.38], "Cl2–Si(l)": [2.23], "Cl3–Si(l)": [2.24]}, "own_bonds_Å": {"Ni1–Cl2": 2.41, "Ni1–Cl3": 2.41}, "bader_charge_e": -1.45, "bader_charges_e": {"Ni1": -0.17, "Cl2": -0.64, "Cl3": -0.64}, "work_function_eV": {"the_layer_alone": 4.77, "with_it": 4.86}, "structure_Å": "Ni1 0.00 0.00 3.43; Cl2 -0.17 2.03 4.72; Cl3 1.65 -1.18 4.74; Si(l) -1.87 -1.10 2.64; Si(l) 0.03 -0.02 1.29; Si(l) -0.02 2.17 2.50; Si(l) 1.89 -1.13 2.52"}, "doubts": ["Some of these results are doubtful; see the notes after them."], "notes_on_the_results": {"doubts": ["In rev-vdW-DF2 2 of 5 starts of NiCl2* didn't stay as they were. The lowest of those became NiCl* + Cl*, 0.33 eV below the given state, which may be short-lived.", "On PET-MAD 85 of 112 starts of NiCl2* broke up, so it may split as it lands. Its state is only the lowest that stayed whole.", "On PET-MAD 18 of 48 starts of NiCl2* on the clean face broke up, so it may split as it lands. Its state is only the lowest that stayed whole."]}, "run_times": ["a search for a fragment's layers with the learned potential PET-MAD (129 atoms): 3,088 s on 16 vCPUs (AMD EPYC).", "anneals by molecular dynamics, and relaxations with a learned potential, and not DFT (126 atoms): 99 s on one shared H100.", "relaxations with a learned potential, and not DFT, 2 runs (126 to 129 atoms): 1 to 13 s each on one shared H100.", "rev-vdW-DF2 relaxation of a slab in our DFT code, 7 runs (126 to 129 atoms): 78 to 332 s each on 16 vCPUs (AMD EPYC, Intel Xeon).", "rev-vdW-DF2 single point on a slab in our DFT code, with a search for lower electronic states, 4 runs (126 to 129 atoms): 62 to 557 s each on 16 vCPUs (AMD EPYC, Intel Xeon).", "a search for a fragment's poses with the learned potential PET-MAD (129 atoms): 1,351 s on 16 vCPUs (AMD EPYC).", "r²SCAN+rVV10 single point on a slab in our DFT code, with a search for lower electronic states, 2 runs (126 to 129 atoms): 296 to 443 s each on 16 vCPUs (Intel Xeon).", "optB88-vdW single point on a slab in our DFT code, with a search for lower electronic states, 2 runs (126 to 129 atoms): 109 to 143 s each on 16 vCPUs (Intel Xeon).", "RPBE single point on a slab in our DFT code, with a search for lower electronic states, 2 runs (126 to 129 atoms): 53 to 96 s each on 16 vCPUs (AMD EPYC, Intel Xeon).", "rev-vdW-DF2 force constants of an adsorbate by finite differences in our DFT code (129 atoms): 612 s on 16 vCPUs (Intel Xeon)."]}